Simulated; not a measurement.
{"formula": "KHf2(AsO4)3", "space_group": "R-3c", "property": "spin–orbit splittings at the band edges", "method": {"name": "r²SCAN with spin–orbit coupling", "program": "dft", "known_error": "In our tests on 11 semiconductors with no atom heavier than tellurium, r²SCAN's split-off energies were typically 5% under the measured ones (in Carrier and Wei, arXiv:cond-mat/0403409), while its gaps are usually too narrow, and its spin splittings have had only one test against measurement (Sakano et al., arXiv:1205.3005)."}, "notes": ["The bands, and so the gap, were made self-consistent with spin–orbit coupling, with no atom moved.", "The crystal has an inversion, which with time reversal keeps every level twofold, so no band's spins are split.", "The remaining notes are on the crystal's structure and ground state.", "The gap in r²SCAN is typically 20 to 30% too narrow, by our tests."], "values": {"r²SCAN_gap_without_the_coupling_eV": 5.06, "r²SCAN_gap_with_the_coupling_eV": 5.07, "valence_top_at": "Γ", "conduction_bottom_at": "Γ", "valence_spin_splitting_meV": 0, "valence_spin_splitting_coefficient_α_eV_Å": 0, "conduction_spin_splitting_meV": 0, "conduction_spin_splitting_coefficient_α_eV_Å": 0}, "structure": {"cell": {"a": 9.08, "c": 24.404}, "sites": [["K", "6b", 0, 0, 0], ["Hf", "12c", 0, 0, 0.1473], ["As", "18e", 0.2846, 0, 0.25], ["O", "36f", 0.0282, 0.1906, 0.9058], ["O", "36f", 0.0438, 0.2048, 0.1945]], "relaxed_in": "r²SCAN", "starting_structure": "a calculated one from the Materials Cloud three-dimensional crystals database, as copied in the data set Massive Atomic Diversity"}, "ground_state": {"method": "r²SCAN", "program": "dft", "energy_above_hull_meV_per_atom": 0, "magnetic_order": "none"}, "notes_on_the_results": {"notes": ["Without the coupling, neither edge is a threefold level that lies clear of the other bands, so no split-off energy is given."]}, "run_times": {"this_property": ["r²SCAN+SOC single point with band energies (36 atoms, 16 k-points, with a search for the band edges over many further k-points): 26 s on 16 vCPUs (AMD EPYC)."]}}